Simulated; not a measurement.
{"formula": "AgGaSeS", "space_group": "Cc", "property": "surface energy and band edges", "of": {"face": "(1 1 0)", "terminations": ["Ag, with Se at 0.68 Å beneath it as cut", "Se, with Ga at 0.55 Å beneath it as cut"]}, "method": {"name": "r²SCAN on a slab, with HSE06 for the band edges that are marked so", "program": "dft", "known_error": "In our tests on ten faces, ionisation energies were on average 0.4 eV off in HSE06 and 0.8 in r²SCAN, and up to 1.1 and 1.7 too low (MgO), and seven faces' affinities 0.3 and 0.4 eV off on average, and up to 0.9 and 1.2; the surface energy is untested."}, "notes": ["The cut breaks 5.6 Ag–Se (2.66 to 2.70 Å), 2.8 Ag–S (2.53 Å) and 2.8 Ga–Se (2.41 Å) bonds per nm², for the two new faces together.", "The slab's two sides differ, so its energy and stress are their means, and any pair of numbers is in the order of the terminations.", "The slab is bare and stoichiometric. A learned potential (PET-OMat) chose its cut and starting positions, from which r²SCAN relaxed it, with its middle held. A reconstruction may have been missed.", "The remaining notes are on the crystal's structure and ground state.", "r²SCAN puts Cu's and Ag's filled d levels too high, so such a compound's gap is typically 0.6 to 1.1 eV too narrow, and can close."], "caution": "Some of these results are doubtful; see the notes after them.", "structure": {"cell": {"a": 8.315, "b": 8.338, "c": 6.71, "beta": 127.41}, "sites": [["Ag", "4a", 0, 0.1449, 0], ["Ga", "4a", 0.0147, 0.3787, 0.5024], ["Se", "4a", 0.1504, 0.1361, 0.746], ["S", "4a", 0.1206, 0.3995, 0.2571]], "relaxed_in": "r²SCAN", "starting_structure": "a calculated one from the Materials Project", "slab": {"atoms": 32, "thickness_A": 20.7, "surface_cell": {"a": 5.89, "b": 6.71, "gamma": 115.4}}}, "values": {"mean_surface_energy_J_per_m2": 0.39, "ionisation_energy_eV": [5.67, 5.79], "electron_affinity_eV": [4.47, 4.59], "ionisation_energy_hse06_eV": [6.06, 6.19], "electron_affinity_hse06_eV": [4.25, 4.39], "mean_tensile_surface_stress_averaged_over_directions_N_per_m": 0.1, "outer_atoms_move_out_from_slab_middle_A": [{"Ag": -0.95}, {"Se": -0.05}]}, "ground_state": {"method": "r²SCAN", "program": "dft", "energy_above_hull_meV_per_atom": 3, "magnetic_order": "none"}, "notes_on_the_results": {"notes": ["Relaxing moves Ag atoms by up to 1.2 Å, so the values are of a face that has rearranged, and may no longer end as it was cut.", "Another cut of this face gives 0.42 J/m², as the mean of its two sides."]}, "run_times": {"this_property": ["The learned potential PET-OMat, first guess at the structure, which DFT may not use (8 atoms): 13 s on 4 vCPUs (AMD EPYC).", "The learned potential PET-OMat, screening and relaxations of candidate slabs, 3 runs (at most 128 atoms): from 95 s (1 face) to 7.2 min (13 faces) on 16 vCPUs (AMD EPYC), summing to 10 min.", "r²SCAN relaxation in a fixed cell, 4 runs (24 atoms, 9 k-points, cell with vacuum, 5 steps): 41 to 69 s each on 4 vCPUs (Intel Xeon 6975P-C), summing to 3.6 min.", "r²SCAN single point, 7 runs: from 12 s (8 atoms, 60 k-points) to 49 s (24 atoms, 12 k-points, cell with vacuum) on 4 vCPUs, summing to 3.5 min.", "r²SCAN relaxation in a fixed cell, 8 runs (9 k-points, cell with vacuum): from 13 s (24 atoms, 4 steps) to 62 s (40 atoms, 5 steps) on 16 vCPUs, summing to 3.7 min.", "r²SCAN single point, 11 runs (cell with vacuum): from 12 s (24 atoms, 12 k-points) to 36 s (40 atoms, 9 k-points) on 16 vCPUs, summing to 3.3 min.", "r²SCAN single point, 7 runs (24 atoms, cell with vacuum): from 15 s to 48 s (both of those: 6 k-points) on 4 vCPUs, summing to 3.6 min.", "r²SCAN single point with band energies, 6 runs (cell with vacuum): from 30 s (32 atoms, 12 k-points, bands at 29 k-points) to 94 s (40 atoms, 9 k-points, bands at 20 k-points) on 16 vCPUs, summing to 7.1 min.", "r²SCAN single point with band energies, 2 runs (8 atoms, bands at 1 k-point): 13 s (45 k-points) and 15 s (75 k-points) on 4 vCPUs (Intel Xeon).", "HSE06 single point with band energies (8 atoms, 75 k-points, bands at 3 k-points): 33 s on 16 vCPUs (AMD EPYC).", "HSE06 single point, 6 runs (24 atoms, cell with vacuum): from 23 s (4 k-points) to 1.9 min (6 k-points) on 16 vCPUs, summing to 4.7 min.", "Together these used 8.7 vCPU-hours.", "These runs were for 6 cuts of its faces together."]}}